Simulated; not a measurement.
{"formula": "NiFe2O4", "space_group": "Imma", "property": "the optical frequencies, with the atoms that move in each", "method": {"name": "lattice dynamics at Γ, starting from the crystal as relaxed in HSE06", "program": "our DFT code", "run_in": "HSE06", "as_run": ["Our DFT code calculated the vibrations at Γ by perturbation theory in HSE06, for the relaxed crystal, in its magnetic order. The force constants come from a coarser k-mesh than usual, on which soft polar vibrations come out too soft."], "in_general": "The harmonic frequencies at the zone centre of the primitive cell are calculated in the ground state's own method and magnetic order, for a metal or an insulator. They leave out the longitudinal shift, anharmonicity and the rest of the zone, so they can't show that a crystal is stable. Against 15 or more crystals' measurements, r²SCAN's and HSE06's highest frequency was typically 2 or 3% off, more if soft. Our DFT code gives the force constants, or VASP the forces on displaced atoms, from which our own scripts take them. The scripts impose the crystal's symmetry and the acoustic sum rule, and find the modes.", "caveats": ["The real crystal is a cubic inverse spinel, with Ni and Fe mixed on the octahedral sites. This is an ordered model of it, in Imma, whose a and b axes lie at 45° to the cube's."]}, "notes": ["Our DFT code calculated the vibrations at Γ by perturbation theory in HSE06, for the relaxed crystal, in its magnetic order. The force constants come from a coarser k-mesh than usual, on which soft polar vibrations come out too soft."], "structure": {"cell": {"a": 5.915, "b": 5.893, "c": 8.304}, "sites": [["Ni", "4a", 0, 0, 0], ["Fe", "4c", 0.25, 0.25, 0.25], ["Fe", "4e", 0, 0.25, 0.6209], ["O", "8h", 0, 0.0145, 0.2488], ["O", "8i", 0.2417, 0.25, 0.0096]], "relaxed_in": "HSE06", "starting_structure": "a calculated one from the Materials Project"}, "values": {"lowest_optical_vibration_at_Γ_in_cm⁻¹": 146, "highest_vibration_at_Γ_without_the_longitudinal_shift_in_cm⁻¹": 716}, "notes_on_the_results": {"notes": ["Optical vibrations at Γ in cm⁻¹, each with the element that has the largest share of its kinetic energy: 146 (74% Fe), 149 (67% Fe), 161 (68% Ni), 170 (91% Fe), 186 (53% Ni), 202 (51% Fe), 212 (76% Fe), 214 (71% Ni), 217 (78% Fe), 223 (78% Fe), 225 (59% Ni), 316 (99% O), 325 (58% O), 325 (100% O), 332 (99% O), 333 (100% O), 340 (98% O), 349 (55% Ni), 349 (45% Fe), 350 (64% Fe), 365 (65% O), 368 (67% O), 379 (87% Fe), 381 (90% O), 396 (85% O), 404 (78% O), 474 (88% O), 477 (99% O), 483 (98% O), 487 (87% O), 493 (84% O), 534 (86% O), 550 (86% O), 564 (92% O), 565 (86% O), 582 (93% O), 608 (93% O), 689 (98% O), 716 (100% O). In a polar crystal these are the transverse frequencies.", "Each element's frequency in cm⁻¹, if one of its atoms moved in every primitive cell, all in step, with the other atoms held, as a root mean square over sites and directions: Ni 249, Fe 282 and O 459. The root mean square of all the frequencies at Γ, with the three acoustic ones as zero, is 390 cm⁻¹."]}, "run_times": {"this_calculation": ["Our DFT code, HSE06 DFPT Γ-point phonons with their ground state (14 atoms, 3×3×3 k-mesh, spin-polarised): 18 min on 16 vCPUs (AMD EPYC)."]}}